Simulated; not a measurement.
{"material": "amorphous SiO₂/largely crystalline HfO₂ with an oxide layer of 75% Y and 25% Ge", "family": "dipole layers between amorphous silica and largely crystalline hafnia", "design": {"dopant": "Y", "codopant": "Ge", "share": 25}, "added_cations_1e14_per_cm2": {"Ge": 1.81, "Y": 5.44}, "method": "Learned potentials made this structure. NEP89 quenched the two films, and PET-MAD relaxed them, and then, with every mass set to 25 u, melted the middle of the stack at 5000 K, held it at 3200 K for 4.5 ps, cooled it to 1400 K in 9 ps and then to 100 K, and relaxed it. r²SCAN at 500 eV (PAW, Γ point, dipole correction) then relaxed it for up to 12 steps, towards 0.12 eV/Å. Atoms tagged 0 stayed where the potentials put them, and those tagged 2 moved as one body. The undoped stacks' and crystalline oxides' values were calculated beforehand in the DFT code, with the same PAW files. A threshold shift is the vacuum step of a blank, which is the same stack with a layer of HfO₂, less this stack's.", "check_against_measurements": "This method missed its check: for six elements, differences between mean shifts were 0.32 V off, where 0.25 was allowed and predicting no change gives 0.44. That supports a large change's direction, and not its size. The other quantities are unchecked. No measured shift was compared for Ge. Measured with Y alone, in other stacks: −0.14 V for 0.1 nm of its oxide, and −0.22 V for 0.7 nm (Zheng et al., IEEE Transactions on Electron Devices, 2022).", "limits": "There is no silicon channel, gate metal or fixed charge, and the layer was put at the interface by hand. The potentials have no explicit long-range electrostatics. PET-MAD's energies favour large dipoles more than r²SCAN's do, so it probably exaggerates differences between layers. The slab's free faces can set its gap. The melt's height is fixed by an assumed volume for each oxide, which the added thickness mostly repeats.", "note": "This is one small glass. Its step scatters from glass to glass by 0.6 to 1.2 V, depending on the layer, so only the mean of many is a prediction. A state's shares are as the DFT code divides it among the atoms, and another division would give other shares.", "zero_of_the_shifts": "The blank only adds HfO₂ to HfO₂, which should shift nothing, yet its vacuum step lies 0.26 ± 0.05 V from that of the stack with no layer, for an unknown cause. So the zero of these shifts is unsure by about that much, and those from the blank were mostly more negative than the measured ones.", "threshold_shift_of_all_cells_V": {"mean": -0.322, "standard_error": 0.075, "cells": 128, "mean_from_the_stack_with_no_layer": -0.057}, "r2SCAN": {"vacuum_step_hafnia_less_silica_eV": 0.085, "slab_gap_eV": 3.83, "highest_filled_state_shares": {"O": 0.95, "Si": 0.0, "Hf": 0.05, "Y": 0.0, "Ge": 0.0}, "lowest_empty_state_shares": {"O": 0.67, "Si": 0.24, "Hf": 0.01, "Y": 0.08, "Ge": 0.0}, "threshold_shift_V": -1.314, "largest_force_left_eV_per_angstrom": 0.09, "dopants": {"Ge": {"effective_coordination_number": 4.48, "oxygen_bond_angstrom": 1.8, "share_of_its_oxygens_on_Si": 0.11, "share_of_its_oxygens_on_Hf": 0.78}, "Y": {"effective_coordination_number": 4.9, "oxygen_bond_angstrom": 2.223, "share_of_its_oxygens_on_Si": 0.42, "share_of_its_oxygens_on_Hf": 0.54}}, "Si_O_Si_bridges": 42, "oxygens_on_one_Si": 11, "O_O_bonds": 0}, "structure_from_the_learned_potentials": {"cell_angstrom": [10.5, 10.5, 29.0], "elements": "O Si O O Si Si O O O O O Si O Si O Si O O Si O O O O Si Si O Si O Si O Si O O O Si Si O O Si O O O Si O Si O Si Si Si O O O Si Si O O O Si O O O O O O O Si O O O O O O O O O Hf Hf O O O O O O O O Hf O O O O O O O Hf O O O O O O Hf Hf O O O O Hf O Hf Hf O O O Hf Hf O O O O Hf O O O Hf O Hf O O O Hf Hf Hf O Hf O Hf O Hf Hf Hf Hf O O Hf O O O Y Y O O Ge O O Y Y O Y O O O O O Y Ge", "tags": "100000110010011000101101101111001010101110010001001100001110001000001010212211122222122112221212211112211111122111121221112122222222221111221111111111111111111111111", "positions_angstrom": [[8.436, 9.36, 9.494], [5.124, 1.172, 6.106], [5.323, 3.706, 8.444], [8.865, 1.651, 5.809], [7.66, 2.62, 6.328], [10.136, 1.412, 6.779], [7.771, 1.942, 12.33], [3.626, 1.001, 10.06], [8.237, 4.099, 6.076], [4.528, 6.225, 8.45], [10.401, 8.619, 12.077], [8.641, 9.618, 7.936], [7.549, 8.554, 5.085], [6.528, 4.091, 14.847], [7.076, 4.696, 13.461], [0.167, 6.698, 8.47], [8.772, 8.165, 7.234], [3.753, 8.69, 8.911], [2.995, 10.146, 9.302], [9.89, 0.076, 7.658], [9.556, 3.758, 10.228], [4.891, 3.89, 14.93], [0.75, 8.021, 7.674], [9.707, 7.305, 11.478], [0.713, 0.607, 10.756], [2.434, 0.303, 7.97], [7.307, 8.793, 10.486], [8.066, 7.762, 11.513], [2.974, 2.505, 10.502], [3.23, 3.887, 9.654], [5.025, 7.752, 8.495], [9.002, 6.321, 5.266], [6.266, 1.837, 10.18], [10.246, 2.674, 7.808], [0.937, 9.432, 13.049], [6.013, 2.256, 8.641], [3.027, 2.695, 12.05], [3.163, 4.462, 7.047], [10.198, 2.564, 9.462], [9.465, 2.884, 13.99], [6.871, 10.041, 11.433], [3.552, 1.296, 5.726], [1.809, 5.321, 6.745], [7.07, 2.509, 14.946], [9.44, 5.14, 6.294], [1.423, 5.681, 8.298], [2.34, 0.419, 6.36], [8.175, 1.852, 13.964], [8.935, 7.883, 5.626], [7.305, 10.165, 7.212], [1.595, 9.901, 10.127], [8.385, 0.315, 14.333], [4.047, 4.688, 8.439], [1.264, 8.144, 6.125], [5.156, 1.198, 7.744], [0.493, 4.634, 6.024], [6.154, 8.031, 9.646], [6.471, 1.142, 11.647], [9.79, 1.078, 10.106], [9.471, 5.82, 7.772], [0.996, 1.225, 5.954], [10.416, 8.448, 5.221], [3.868, 1.697, 16.267], [2.024, 6.709, 5.878], [6.22, 2.295, 5.616], [6.49, 9.203, 6.163], [7.465, 2.416, 7.932], [5.609, 8.139, 7.019], [10.217, 7.071, 9.957], [2.268, 9.375, 5.838], [1.325, 2.128, 10.123], [5.518, 10.246, 5.429], [4.436, 5.015, 23.865], [5.355, 3.275, 18.032], [6.921, 10.264, 22.098], [8.396, 3.264, 23.485], [9.201, 6.772, 19.745], [5.572, 8.218, 20.034], [4.862, 8.468, 16.861], [1.671, 3.261, 22.099], [4.439, 8.513, 23.862], [6.918, 3.265, 22.102], [9.643, 3.273, 21.897], [4.439, 1.514, 23.862], [0.209, 5.033, 20.296], [5.806, 5.015, 22.392], [4.396, 10.266, 21.905], [7.977, 3.194, 18.146], [8.207, 0.085, 18.051], [1.671, 6.761, 22.101], [1.996, 1.509, 23.912], [9.691, 1.516, 23.851], [8.279, 1.546, 20.11], [0.558, 5.012, 22.384], [0.219, 6.853, 18.307], [7.25, 8.516, 23.913], [1.996, 5.009, 23.914], [0.461, 8.551, 20.241], [2.649, 7.207, 18.958], [5.561, 1.773, 20.218], [1.299, 1.519, 18.31], [0.561, 8.51, 22.382], [4.392, 6.766, 21.907], [8.218, 4.978, 19.899], [2.783, 0.308, 18.508], [0.211, 3.638, 18.134], [6.801, 1.593, 18.627], [0.34, 1.552, 20.069], [3.436, 7.091, 16.732], [0.561, 1.51, 22.381], [7.252, 1.513, 23.912], [3.32, 7.198, 14.794], [5.658, 0.209, 17.765], [9.362, 10.278, 19.787], [4.31, 3.348, 19.819], [1.996, 8.512, 23.913], [2.373, 5.272, 16.906], [6.92, 6.764, 22.103], [1.674, 10.262, 22.096], [1.577, 5.137, 18.811], [7.786, 6.714, 18.214], [7.932, 8.642, 15.891], [9.689, 5.017, 23.858], [9.341, 3.328, 19.751], [9.691, 8.513, 23.853], [8.397, 6.762, 23.486], [4.391, 3.27, 21.907], [9.644, 6.765, 21.897], [7.249, 5.014, 23.915], [3.142, 3.26, 23.491], [8.397, 10.263, 23.483], [5.808, 1.514, 22.391], [9.647, 10.265, 21.897], [3.143, 10.26, 23.488], [8.342, 8.596, 19.864], [6.833, 4.962, 18.161], [2.701, 3.099, 18.47], [4.429, 6.673, 19.828], [3.143, 6.76, 23.491], [5.809, 8.515, 22.39], [3.892, 10.296, 16.943], [5.618, 4.95, 20.171], [3.046, 4.972, 20.137], [3.697, 3.628, 16.546], [4.889, 5.982, 17.879], [0.295, 1.48, 16.549], [5.39, 8.505, 13.443], [0.232, 3.446, 15.8], [8.766, 4.188, 12.248], [3.609, 10.184, 14.842], [0.798, 0.469, 12.35], [1.233, 8.39, 18.589], [2.203, 3.261, 15.177], [9.803, 6.025, 12.397], [7.384, 8.818, 13.882], [6.829, 8.708, 17.953], [0.417, 9.415, 14.536], [9.638, 10.049, 16.15], [5.334, 1.195, 12.724], [2.454, 8.913, 12.754], [7.027, 4.89, 16.155], [2.158, 8.666, 17.035], [0.228, 9.919, 18.214], [3.703, 1.869, 13.948], [3.749, 8.665, 13.944]]}, "structure_after_r2SCAN": {"cell_angstrom": [10.5, 10.5, 29.0], "elements": "O Si O O Si Si O O O O O Si O Si O Si O O Si O O O O Si Si O Si O Si O Si O O O Si Si O O Si O O O Si O Si O Si Si Si O O O Si Si O O O Si O O O O O O O Si O O O O O O O O O Hf Hf O O O O O O O O Hf O O O O O O O Hf O O O O O O Hf Hf O O O O Hf O Hf Hf O O O Hf Hf O O O O Hf O O O Hf O Hf O O O Hf Hf Hf O Hf O Hf O Hf Hf Hf Hf O O Hf O O O Y Y O O Ge O O Y Y O Y O O O O O Y Ge", "tags": "100000110010011000101101101111001010101110010001001100001110001000001010212211122222122112221212211112211111122111121221112122222222221111221111111111111111111111111", "positions_angstrom": [[8.444, 9.35, 9.487], [5.124, 1.172, 6.106], [5.323, 3.706, 8.444], [8.865, 1.651, 5.809], [7.66, 2.62, 6.328], [10.136, 1.412, 6.779], [7.788, 1.909, 12.241], [3.609, 0.979, 10.057], [8.237, 4.099, 6.076], [4.528, 6.225, 8.45], [10.365, 8.641, 12.034], [8.641, 9.618, 7.936], [7.549, 8.554, 5.085], [6.501, 3.973, 14.714], [7.026, 4.579, 13.319], [0.167, 6.698, 8.47], [8.772, 8.165, 7.234], [3.753, 8.69, 8.911], [2.979, 10.13, 9.302], [9.89, 0.076, 7.658], [9.581, 3.773, 10.192], [4.878, 3.73, 14.796], [0.75, 8.021, 7.674], [9.699, 7.303, 11.468], [0.703, 0.586, 10.731], [2.434, 0.303, 7.97], [7.308, 8.779, 10.468], [8.057, 7.735, 11.48], [2.96, 2.493, 10.479], [3.219, 3.874, 9.63], [5.025, 7.752, 8.495], [9.002, 6.321, 5.266], [6.24, 1.825, 10.16], [10.246, 2.674, 7.808], [0.969, 9.393, 12.984], [6.013, 2.256, 8.641], [2.993, 2.691, 12.018], [3.163, 4.462, 7.047], [10.213, 2.557, 9.46], [9.477, 2.854, 13.891], [6.866, 10.03, 11.386], [3.552, 1.296, 5.726], [1.809, 5.321, 6.745], [7.088, 2.409, 14.844], [9.44, 5.14, 6.294], [1.423, 5.681, 8.298], [2.34, 0.419, 6.36], [8.213, 1.797, 13.86], [8.935, 7.883, 5.626], [7.305, 10.165, 7.212], [1.559, 9.876, 10.081], [8.44, 0.254, 14.186], [4.047, 4.688, 8.439], [1.264, 8.144, 6.125], [5.156, 1.198, 7.744], [0.493, 4.634, 6.024], [6.161, 8.018, 9.626], [6.469, 1.123, 11.614], [9.777, 1.081, 10.106], [9.471, 5.82, 7.772], [0.996, 1.225, 5.954], [10.416, 8.448, 5.221], [3.734, 1.592, 16.182], [2.024, 6.709, 5.878], [6.22, 2.295, 5.616], [6.49, 9.203, 6.163], [7.465, 2.416, 7.932], [5.609, 8.139, 7.019], [10.213, 7.07, 9.948], [2.268, 9.375, 5.838], [1.322, 2.106, 10.08], [5.518, 10.246, 5.429], [4.44, 4.922, 23.682], [5.345, 3.174, 17.853], [6.925, 10.171, 21.915], [8.4, 3.172, 23.302], [9.195, 6.68, 19.572], [5.574, 8.111, 19.822], [4.868, 8.348, 16.692], [1.675, 3.168, 21.916], [4.443, 8.42, 23.679], [6.922, 3.172, 21.919], [9.647, 3.18, 21.714], [4.443, 1.421, 23.679], [0.201, 4.951, 20.113], [5.81, 4.922, 22.209], [4.4, 10.173, 21.722], [7.971, 3.111, 17.974], [8.215, 0.005, 17.883], [1.675, 6.668, 21.918], [2.001, 1.416, 23.729], [9.695, 1.424, 23.668], [8.275, 1.458, 19.94], [0.562, 4.919, 22.201], [0.212, 6.776, 18.126], [7.254, 8.423, 23.73], [2.0, 4.916, 23.731], [0.463, 8.46, 20.063], [2.64, 7.107, 18.787], [5.562, 1.68, 20.032], [1.331, 1.407, 18.145], [0.565, 8.417, 22.199], [4.396, 6.674, 21.724], [8.213, 4.886, 19.732], [2.782, 0.163, 18.398], [0.211, 3.551, 17.969], [6.806, 1.503, 18.452], [0.344, 1.459, 19.884], [3.433, 6.988, 16.554], [0.565, 1.418, 22.198], [7.256, 1.42, 23.729], [3.342, 7.091, 14.608], [5.664, 0.127, 17.563], [9.364, 10.193, 19.62], [4.317, 3.255, 19.658], [2.001, 8.42, 23.73], [2.345, 5.175, 16.734], [6.924, 6.671, 21.92], [1.678, 10.169, 21.913], [1.574, 5.052, 18.661], [7.786, 6.618, 18.032], [7.931, 8.592, 15.762], [9.693, 4.924, 23.675], [9.337, 3.234, 19.577], [9.695, 8.42, 23.67], [8.401, 6.67, 23.303], [4.395, 3.177, 21.724], [9.648, 6.672, 21.714], [7.253, 4.921, 23.732], [3.146, 3.167, 23.308], [8.401, 10.17, 23.3], [5.812, 1.421, 22.208], [9.651, 10.172, 21.714], [3.147, 10.168, 23.305], [8.347, 8.506, 19.686], [6.827, 4.874, 18.012], [2.693, 3.005, 18.333], [4.419, 6.577, 19.652], [3.147, 6.667, 23.308], [5.813, 8.422, 22.207], [3.888, 10.18, 16.817], [5.621, 4.857, 19.982], [3.047, 4.882, 19.971], [3.691, 3.55, 16.434], [4.848, 5.839, 17.695], [0.327, 1.404, 16.389], [5.383, 8.416, 13.209], [0.273, 3.399, 15.679], [8.775, 4.186, 12.199], [3.645, 10.064, 14.701], [0.843, 0.452, 12.321], [1.234, 8.297, 18.419], [2.213, 3.196, 15.02], [9.804, 6.028, 12.385], [7.347, 8.782, 13.8], [6.829, 8.62, 17.814], [0.512, 9.352, 14.482], [9.645, 9.992, 16.029], [5.328, 1.165, 12.675], [2.457, 8.85, 12.601], [6.986, 4.808, 15.996], [2.169, 8.562, 16.866], [0.235, 9.829, 18.045], [3.644, 1.766, 13.884], [3.765, 8.562, 13.775]]}, "run_times": ["melt and quench of 2 cells with the learned potential PET-MAD, 64 runs (165 atoms): 2,286 to 6,324 s each on 4 vCPUs (AMD EPYC, Intel Xeon).", "r²SCAN relaxation, 128 runs (165 atoms): 93 to 1,275 s each on 16 vCPUs (AMD EPYC, Intel Xeon).", "HSE06 single point, 4 runs (165 atoms): 415 to 929 s each on 16 vCPUs (AMD EPYC, Intel Xeon)."]}